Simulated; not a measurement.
{"formula": "Rb2SBr6", "space_group": "Fm-3m", "property": "spin–orbit splittings at the band edges", "method": {"name": "r²SCAN with spin–orbit coupling", "program": "dft", "known_error": "In our tests on 11 semiconductors with no atom heavier than tellurium, r²SCAN's split-off energies were typically 5% under the measured ones (in Carrier and Wei, arXiv:cond-mat/0403409), while its gaps are usually too narrow, and its spin splittings have had only one test against measurement (Sakano et al., arXiv:1205.3005)."}, "notes": ["The bands, and so the gap, were made self-consistent with spin–orbit coupling, with no atom moved.", "The crystal has an inversion, which with time reversal keeps every level twofold, so no band's spins are split.", "The remaining notes are on the crystal's structure and ground state.", "The gap of a halide in r²SCAN+rVV10 is typically 25 to 35% too narrow, by our tests."], "structure": {"cell": {"a": 10.329}, "sites": [["Rb", "8c", 0.25, 0.25, 0.25], ["S", "4a", 0, 0, 0], ["Br", "24e", 0.2422, 0, 0]], "relaxed_in": "r²SCAN+rVV10", "starting_structure": "a calculated one, made by putting other elements into a structure from the Materials Project or the Crystallography Open Database and relaxing it with the learned potential PET-OMat"}, "values": {"r²SCAN_gap_without_the_coupling_eV": 1.49, "r²SCAN_gap_with_the_coupling_eV": 1.4, "valence_top_at": "Γ", "conduction_bottom_at": "L", "valence_split_off_energy_eV": 0.27, "valence_spin_splitting_meV": 0, "valence_spin_splitting_coefficient_α_eV_Å": 0, "conduction_spin_splitting_meV": 0, "conduction_spin_splitting_coefficient_α_eV_Å": 0}, "ground_state": {"method": "r²SCAN+rVV10", "program": "dft", "energy_above_hull_meV_per_atom": 3, "magnetic_order": "none"}, "notes_on_the_results": {"notes": ["Without the coupling, the valence edge at Γ is a threefold level. With it, the edge there is fourfold, counting spins, and a twofold level lies 270 meV lower, which is the split-off energy.", "Without the coupling, the conduction edge isn't a threefold level that lies clear of the other bands, so it gets no split-off energy."]}, "run_times": {"this_property": ["r²SCAN single point, 2 runs (9 atoms): 6 s (4×4×4 k-mesh) and 7 s (5×5×5 k-mesh) on 4 vCPUs (Intel Xeon).", "r²SCAN single point with band energies, 2 runs (9 atoms, 4×4×4 k-mesh): 9 s (bands at 5 k-points) and 13 s (bands at 21 k-points) on 4 vCPUs (Intel Xeon).", "r²SCAN+SOC single point with band energies (9 atoms, 4×4×4 k-mesh, with a search for the band edges over many further k-points): 8 s on 16 vCPUs (Intel Xeon).", "Together these used 4.5 vCPU-minutes."]}}